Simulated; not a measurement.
{"material": "amorphous SiO₂/largely crystalline HfO₂ with an oxide layer of 75% B and 25% Nb", "family": "dipole layers between amorphous silica and largely crystalline hafnia", "design": {"dopant": "Nb", "codopant": "B", "share": 75}, "added_cations_1e14_per_cm2": {"B": 5.44, "Nb": 1.81}, "method": "Learned potentials made this structure. NEP89 quenched the two films, and PET-MAD relaxed them, and then, with every mass set to 25 u, melted the middle of the stack at 5000 K, held it at 3200 K for 4.5 ps, cooled it to 1400 K in 9 ps and then to 100 K, and relaxed it. r²SCAN at 500 eV (PAW, Γ point, dipole correction) then relaxed it for up to 12 steps, towards 0.12 eV/Å. Atoms tagged 0 stayed where the potentials put them, and those tagged 2 moved as one body. The undoped stacks' and crystalline oxides' values were calculated beforehand in the DFT code, with the same PAW files. A threshold shift is the vacuum step of a blank, which is the same stack with a layer of HfO₂, less this stack's.", "check_against_measurements": "This method missed its check: for six elements, differences between mean shifts were 0.32 V off, where 0.25 was allowed and predicting no change gives 0.44. That supports a large change's direction, and not its size. The other quantities are unchecked. No measured shift was compared for B. No measured shift was compared for Nb.", "limits": "There is no silicon channel, gate metal or fixed charge, and the layer was put at the interface by hand. The potentials have no explicit long-range electrostatics. PET-MAD's energies favour large dipoles more than r²SCAN's do, so it probably exaggerates differences between layers. The slab's free faces can set its gap. The melt's height is fixed by an assumed volume for each oxide, which the added thickness mostly repeats.", "note": "This is one small glass. Its step scatters from glass to glass by 0.6 to 1.2 V, depending on the layer, so only the mean of many is a prediction. A state's shares are as the DFT code divides it among the atoms, and another division would give other shares.", "zero_of_the_shifts": "The blank only adds HfO₂ to HfO₂, which should shift nothing, yet its vacuum step lies 0.26 ± 0.05 V from that of the stack with no layer, for an unknown cause. So the zero of these shifts is unsure by about that much, and those from the blank were mostly more negative than the measured ones. This layer's mean shift is negative from the blank and positive from the stack with no layer, so the calculation doesn't show which way it moves a threshold.", "threshold_shift_of_all_cells_V": {"mean": -0.099, "standard_error": 0.079, "cells": 126, "mean_from_the_stack_with_no_layer": 0.168}, "r2SCAN": {"vacuum_step_hafnia_less_silica_eV": 0.056, "slab_gap_eV": 3.372, "highest_filled_state_shares": {"Si": 0.0, "O": 0.96, "Hf": 0.04, "B": 0.0, "Nb": 0.0}, "lowest_empty_state_shares": {"Si": 0.0, "O": 0.32, "Hf": 0.05, "B": 0.01, "Nb": 0.62}, "threshold_shift_V": -1.429, "largest_force_left_eV_per_angstrom": 0.069, "dopants": {"B": {"effective_coordination_number": 2.78, "oxygen_bond_angstrom": 1.346, "share_of_its_oxygens_on_Si": 0.27, "share_of_its_oxygens_on_Hf": 0.6}, "Nb": {"effective_coordination_number": 4.44, "oxygen_bond_angstrom": 1.911, "share_of_its_oxygens_on_Si": 0.1, "share_of_its_oxygens_on_Hf": 0.9}}, "Si_O_Si_bridges": 44, "oxygens_on_one_Si": 8, "O_O_bonds": 0}, "structure_from_the_learned_potentials": {"cell_angstrom": [10.5, 10.5, 29.0], "elements": "Si Si Si O Si O Si O O O O Si Si Si Si O O Si O Si Si O O Si O Si O O Si O O Si O Si O Si Si O Si Si Si O O O O O O O O Si O O O O Si O O O O O O O O O O O O O O O O O O Hf Hf O O O O O O O O O Hf O O O O O O O O Hf O O O Hf O Hf O O Hf O Hf Hf Hf O O O Hf O O Hf Hf O O Hf O O Hf Hf O O O Hf Hf O O Hf Hf O Hf O O O O Hf Hf O O Hf O O O B O O O O O Nb O B O B O O O O B B O Nb B O", "tags": "1011110001110111010111011010011010000100011100000101010010010000010101112111121121112221222121112212112211222222221122221121211112112121121212211111111111111111111111", "positions_angstrom": [[2.768, 6.788, 11.528], [4.583, 10.281, 6.233], [5.433, 6.079, 10.995], [1.039, 1.091, 11.028], [8.026, 7.259, 11.924], [8.293, 4.067, 10.22], [7.96, 3.932, 8.619], [3.571, 0.845, 5.475], [2.392, 4.998, 7.737], [0.604, 5.386, 14.553], [5.65, 6.973, 9.686], [7.484, 5.431, 14.019], [2.43, 1.911, 5.992], [2.649, 1.146, 11.286], [4.821, 2.992, 10.583], [3.204, 0.487, 9.925], [4.439, 0.126, 7.836], [0.54, 5.55, 12.936], [9.932, 1.533, 7.491], [8.658, 3.775, 11.79], [10.422, 10.439, 10.643], [4.368, 6.781, 12.057], [4.771, 2.489, 9.014], [0.732, 8.535, 12.806], [4.969, 4.584, 10.688], [3.667, 1.329, 8.638], [3.019, 6.523, 9.943], [2.744, 3.464, 5.564], [8.448, 7.494, 6.79], [5.124, 9.402, 12.48], [3.138, 0.387, 12.62], [3.612, 7.319, 6.52], [2.028, 5.537, 12.242], [7.721, 10.218, 6.052], [0.664, 5.128, 5.871], [2.115, 6.365, 8.569], [6.062, 6.389, 8.259], [8.448, 2.156, 11.934], [2.249, 4.91, 6.112], [8.604, 1.15, 8.345], [9.87, 1.815, 5.888], [3.391, 2.61, 11.302], [0.331, 9.142, 9.723], [8.982, 7.331, 10.619], [9.361, 3.34, 5.55], [0.924, 1.578, 5.423], [7.606, 2.42, 8.16], [9.434, 7.773, 8.068], [8.337, 8.736, 5.75], [10.105, 7.694, 9.491], [4.711, 6.505, 7.398], [6.121, 2.308, 11.257], [7.852, 10.403, 7.664], [10.268, 9.66, 12.082], [9.651, 4.77, 6.294], [9.295, 4.494, 7.866], [0.665, 6.482, 9.308], [6.132, 10.405, 5.706], [3.072, 6.178, 5.464], [7.644, 4.204, 12.978], [4.128, 8.732, 5.934], [7.008, 7.414, 7.484], [8.808, 6.131, 5.96], [6.715, 4.896, 8.248], [2.352, 7.602, 7.53], [0.076, 7.066, 12.575], [8.712, 0.802, 5.308], [2.175, 8.238, 11.986], [2.51, 1.845, 7.619], [9.177, 0.67, 9.827], [8.352, 6.707, 13.436], [10.092, 4.463, 12.153], [8.577, 1.682, 23.618], [1.034, 6.842, 19.024], [0.466, 1.85, 18.306], [4.529, 5.182, 19.956], [3.924, 9.497, 14.409], [8.547, 3.433, 21.664], [4.787, 8.494, 17.378], [8.187, 4.885, 15.44], [0.892, 8.668, 23.692], [6.108, 10.416, 17.426], [0.554, 5.584, 17.286], [3.621, 3.099, 17.726], [4.701, 5.171, 22.148], [8.58, 8.675, 23.628], [8.544, 10.422, 21.672], [8.143, 6.596, 17.39], [5.821, 3.424, 21.852], [3.331, 1.675, 23.63], [8.55, 6.933, 21.663], [7.076, 1.979, 19.25], [0.577, 6.927, 21.863], [3.119, 3.666, 19.671], [4.508, 1.85, 19.985], [9.572, 5.12, 20.025], [3.332, 8.666, 23.618], [7.291, 6.924, 23.245], [2.001, 1.711, 19.519], [9.957, 5.179, 22.15], [6.626, 7.715, 19.13], [9.408, 3.212, 17.679], [7.285, 3.428, 23.244], [3.298, 6.904, 21.67], [8.305, 6.641, 19.506], [2.884, 10.236, 19.664], [9.957, 8.674, 22.161], [3.291, 10.428, 21.674], [3.292, 3.415, 21.664], [3.33, 5.162, 23.624], [9.957, 1.676, 22.157], [0.89, 1.677, 23.687], [0.887, 5.177, 23.682], [7.288, 10.426, 23.252], [5.474, 1.788, 18.208], [7.216, 4.809, 18.926], [0.569, 3.426, 21.866], [2.042, 10.422, 23.262], [6.141, 8.672, 23.676], [0.57, 10.424, 21.878], [8.471, 3.265, 19.595], [4.696, 7.086, 19.069], [6.136, 5.175, 23.674], [2.974, 6.614, 17.962], [8.577, 5.183, 23.615], [7.024, 8.35, 17.058], [4.982, 7.69, 14.142], [6.464, 8.31, 15.186], [3.295, 7.018, 14.909], [2.04, 6.918, 23.255], [0.006, 9.397, 16.113], [1.078, 7.881, 16.89], [4.7, 1.676, 22.154], [9.839, 7.822, 19.465], [6.138, 1.681, 23.677], [9.844, 1.828, 19.972], [4.398, 8.828, 20.049], [4.708, 8.67, 22.152], [10.164, 4.309, 16.108], [5.816, 10.425, 21.868], [0.706, 0.207, 17.38], [2.041, 3.422, 23.253], [5.823, 6.921, 21.854], [1.735, 5.013, 19.664], [7.297, 8.68, 12.05], [2.681, 3.542, 16.821], [6.214, 3.228, 16.935], [9.665, 0.377, 14.789], [6.97, 0.441, 12.406], [5.457, 6.101, 17.241], [1.384, 3.033, 16.819], [2.214, 6.417, 16.258], [3.866, 0.186, 17.907], [7.174, 1.654, 11.85], [10.01, 2.841, 14.61], [9.815, 1.6, 14.646], [0.865, 8.852, 14.342], [5.97, 5.827, 14.348], [8.728, 9.209, 16.81], [2.908, 4.612, 16.036], [6.46, 9.709, 12.292], [4.016, 10.022, 13.212], [6.888, 6.143, 11.615], [6.838, 4.979, 17.063], [4.861, 9.822, 17.525], [1.82, 8.645, 19.526]]}, "structure_after_r2SCAN": {"cell_angstrom": [10.5, 10.5, 29.0], "elements": "Si Si Si O Si O Si O O O O Si Si Si Si O O Si O Si Si O O Si O Si O O Si O O Si O Si O Si Si O Si Si Si O O O O O O O O Si O O O O Si O O O O O O O O O O O O O O O O O O Hf Hf O O O O O O O O O Hf O O O O O O O O Hf O O O Hf O Hf O O Hf O Hf Hf Hf O O O Hf O O Hf Hf O O Hf O O Hf Hf O O O Hf Hf O O Hf Hf O Hf O O O O Hf Hf O O Hf O O O B O O O O O Nb O B O B O O O O B B O Nb B O", "tags": "1011110001110111010111011010011010000100011100000101010010010000010101112111121121112221222121112212112211222222221122221121211112112121121212211111111111111111111111", "positions_angstrom": [[2.705, 6.755, 11.525], [4.583, 10.281, 6.233], [5.389, 6.108, 11.008], [1.033, 1.097, 11.026], [8.001, 7.391, 11.951], [8.253, 4.042, 10.216], [7.96, 3.932, 8.619], [3.571, 0.845, 5.475], [2.392, 4.998, 7.737], [0.438, 5.415, 14.505], [5.613, 6.964, 9.674], [7.391, 5.499, 13.98], [2.43, 1.911, 5.992], [2.645, 1.164, 11.274], [4.818, 2.994, 10.586], [3.19, 0.494, 9.914], [4.439, 0.126, 7.836], [0.451, 5.544, 12.896], [9.932, 1.533, 7.491], [8.593, 3.768, 11.79], [10.417, 10.45, 10.633], [4.288, 6.752, 12.063], [4.771, 2.489, 9.014], [0.671, 8.505, 12.78], [5.029, 4.579, 10.717], [3.667, 1.329, 8.638], [3.008, 6.48, 9.944], [2.744, 3.464, 5.564], [8.448, 7.494, 6.79], [5.128, 9.342, 12.559], [3.186, 0.399, 12.569], [3.612, 7.319, 6.52], [1.95, 5.512, 12.226], [7.721, 10.218, 6.052], [0.664, 5.128, 5.871], [2.115, 6.365, 8.569], [6.062, 6.389, 8.259], [8.368, 2.154, 12.012], [2.249, 4.91, 6.112], [8.604, 1.15, 8.345], [9.87, 1.815, 5.888], [3.368, 2.636, 11.273], [0.319, 9.166, 9.693], [8.912, 7.392, 10.592], [9.361, 3.34, 5.55], [0.924, 1.578, 5.423], [7.606, 2.42, 8.16], [9.434, 7.773, 8.068], [8.337, 8.736, 5.75], [10.085, 7.714, 9.501], [4.711, 6.505, 7.398], [6.09, 2.266, 11.25], [7.852, 10.403, 7.664], [10.253, 9.658, 12.053], [9.651, 4.77, 6.294], [9.295, 4.494, 7.866], [0.661, 6.51, 9.314], [6.132, 10.405, 5.706], [3.072, 6.178, 5.464], [7.55, 4.301, 12.895], [4.128, 8.732, 5.934], [7.008, 7.414, 7.484], [8.808, 6.131, 5.96], [6.715, 4.896, 8.248], [2.352, 7.602, 7.53], [-0.009, 7.052, 12.48], [8.712, 0.802, 5.308], [2.118, 8.211, 11.969], [2.51, 1.845, 7.619], [9.171, 0.699, 9.833], [8.284, 6.791, 13.463], [10.04, 4.43, 12.119], [8.212, 1.737, 23.511], [0.704, 6.919, 18.957], [0.139, 1.86, 18.226], [4.203, 5.235, 19.851], [3.772, 9.484, 14.4], [8.182, 3.488, 21.556], [4.527, 8.553, 17.246], [8.033, 4.906, 15.384], [0.527, 8.723, 23.584], [5.801, 10.513, 17.275], [0.276, 5.617, 17.202], [3.344, 3.138, 17.638], [4.336, 5.225, 22.041], [8.216, 8.729, 23.52], [8.179, 10.476, 21.564], [7.811, 6.691, 17.271], [5.456, 3.479, 21.744], [2.966, 1.73, 23.523], [8.185, 6.987, 21.555], [6.734, 2.075, 19.124], [0.212, 6.982, 21.755], [2.795, 3.721, 19.578], [4.176, 1.871, 19.869], [9.246, 5.177, 19.916], [2.968, 8.72, 23.511], [6.926, 6.978, 23.137], [1.669, 1.772, 19.418], [9.592, 5.233, 22.042], [6.312, 7.791, 19.036], [9.132, 3.249, 17.59], [6.92, 3.483, 23.137], [2.933, 6.959, 21.563], [7.965, 6.687, 19.414], [2.575, 10.299, 19.552], [9.592, 8.728, 22.054], [2.926, 10.482, 21.566], [2.927, 3.47, 21.557], [2.966, 5.216, 23.517], [9.593, 1.731, 22.049], [0.525, 1.731, 23.579], [0.523, 5.231, 23.575], [6.924, 10.48, 23.145], [5.146, 1.854, 18.082], [6.91, 4.874, 18.789], [0.204, 3.481, 21.758], [1.677, 10.477, 23.154], [5.777, 8.726, 23.568], [0.205, 10.478, 21.771], [8.152, 3.326, 19.485], [4.39, 7.129, 18.963], [5.771, 5.23, 23.566], [2.654, 6.724, 17.875], [8.213, 5.237, 23.508], [6.78, 8.479, 17.008], [4.796, 7.652, 14.172], [6.303, 8.335, 15.12], [3.062, 6.997, 14.832], [1.676, 6.973, 23.148], [-0.249, 9.44, 16.021], [0.725, 7.911, 16.859], [4.335, 1.73, 22.046], [9.484, 7.876, 19.331], [5.773, 1.736, 23.57], [9.492, 1.863, 19.866], [4.06, 8.878, 19.92], [4.344, 8.724, 22.044], [9.95, 4.298, 16.055], [5.451, 10.48, 21.76], [0.451, 0.237, 17.272], [1.676, 3.477, 23.145], [5.458, 6.975, 21.746], [1.423, 5.062, 19.547], [7.404, 8.882, 12.071], [2.388, 3.589, 16.763], [5.916, 3.312, 16.799], [9.516, 0.354, 14.57], [6.775, 0.552, 12.691], [5.117, 6.137, 17.135], [1.115, 3.037, 16.756], [1.899, 6.493, 16.173], [3.551, 0.222, 17.776], [7.085, 1.665, 11.978], [9.828, 2.832, 14.525], [9.641, 1.589, 14.499], [0.755, 8.777, 14.324], [5.865, 5.822, 14.344], [8.469, 9.364, 16.714], [2.595, 4.685, 16.012], [6.448, 9.763, 12.447], [3.982, 9.999, 13.217], [6.803, 6.332, 11.676], [6.53, 5.061, 16.923], [4.562, 9.886, 17.387], [1.47, 8.73, 19.446]]}, "run_times": ["melt and quench of 2 cells with the learned potential PET-MAD, 64 runs (166 atoms): 2,622 to 7,358 s each on 4 vCPUs (AMD EPYC, Intel Xeon).", "r²SCAN relaxation, 128 runs (166 atoms): 108 to 1,376 s each on 16 vCPUs (AMD EPYC, Intel Xeon).", "HSE06 single point, 4 runs (166 atoms): 600 to 848 s each on 16 vCPUs (AMD EPYC, Intel Xeon)."]}